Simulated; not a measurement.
{"formula": "SrCa2VF8", "space_group": "P2/m", "property": "band gap", "method": {"name": "HSE06, without phonons or spin–orbit coupling", "program": "dft", "known_error": "In our tests on 44 magnetic insulators of 3d metals, HSE06 missed the measured gap, mostly an edge of absorption, by 0.7 eV on average, and was usually too wide."}, "notes": ["The least direct gap is taken within one spin.", "Excitations within a partly filled d shell can absorb light far below this gap.", "Coordinates of k are in the reciprocal axes of the conventional cell.", "The remaining notes are on the crystal's structure and ground state.", "r²SCAN+U can choose the wrong magnetic order, or give one to a crystal that really has none."], "caution": "The crystal's structure or ground state is in some doubt; see the notes after the results.", "structure": {"cell": {"a": 4.028, "b": 7.521, "c": 5.43, "beta": 93.95}, "sites": [["Sr", "1a", 0, 0, 0], ["Ca", "2l", 0.5, 0.2627, 0.5], ["V", "1b", 0, 0.5, 0], ["F", "2m", 0.4947, 0, 0.7372], ["F", "2n", 0.4384, 0.5, 0.2399], ["F", "4o", 0.0368, 0.2738, 0.7506]], "relaxed_in": "r²SCAN+U (U = 1 eV on V)", "starting_structure": "a calculated one from the Alexandria database"}, "values": {"band_gap_eV": 3.6, "gap_type": "indirect, but nearly direct", "valence_top_at": "zone-boundary point k = (0, 0.5, 0.5)", "conduction_bottom_at": "Γ", "least_direct_gap_eV": 3.62, "least_direct_gap_at": "Γ", "sizes_of_the_largest_moments_within_atomic_spheres_μB": {"V": 2.33}}, "ground_state": {"method": "r²SCAN+U", "program": "dft", "energy_above_hull_meV_per_atom": 63, "band_gap_eV": 2.56, "magnetic_order": "ferromagnetic", "kind_of_order_is_decided_in_this_method": false}, "notes_on_the_results": {"notes": ["Both edges belong to the majority spin.", "The remaining notes are on the crystal's structure and ground state.", "The magnetic order is undecided, since the lowest states are too close to rank with confidence.", "The gap depends on the order: in r²SCAN+U and on the same k-points, another state, with opposed spins and no net moment, has a gap that is 0.30 eV wider."]}, "run_times": {"this_property": ["HSE06 single point with band energies (12 atoms, 40 k-points, bands at 5 k-points, spin-polarised): 28 s on 16 vCPUs (AMD EPYC)."]}}